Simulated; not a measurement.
{"formula": "Rb3Ag2PdF9", "space_group": "P-3m1", "property": "band gap", "method": {"name": "HSE06, without phonons or spin–orbit coupling", "program": "dft", "known_error": "In our tests HSE06 and r²SCAN disagreed on which magnets are half-metals, as on Co₂MnSi and Co₂FeSi, and we have no test of one spin's gap against measurement."}, "notes": ["HSE06 exaggerates a metal's splitting of the spins, and can make a half-metal of one that really has no such gap, or no moments.", "The calculation keeps the crystal's symmetry, so it could miss a gap that needs orbitals or charges to order, or atoms to pair.", "Spin–orbit coupling, which is left out, can open a gap in a partly filled 4d or 5d shell.", "The remaining notes are on the crystal's structure and ground state.", "Without a U, r²SCAN can turn an insulating oxide or halide with moments into a metal.", "r²SCAN can give a metal moments that are too large, or that the real one lacks, and can choose the wrong order."], "values": {"band_gap_eV": 0.0, "gap_of_one_spin_eV": 2.54, "sizes_of_the_largest_moments_within_atomic_spheres_μB": {"Pd": 0.73, "Ag": 0.3}}, "structure": {"cell": {"a": 6.144, "c": 7.533}, "sites": [["Rb", "1a", 0, 0, 0], ["Rb", "2d", "1/3", "2/3", 0.3133], ["Ag", "2d", "1/3", "2/3", 0.8232], ["Pd", "1b", 0, 0, 0.5], ["F", "3e", 0.5, 0, 0], ["F", "6i", 0.1572, 0.8428, 0.6533]], "relaxed_in": "r²SCAN", "starting_structure": "a calculated one from the Alexandria database"}, "ground_state": {"method": "r²SCAN", "program": "dft", "energy_above_hull_meV_per_atom": 0, "band_gap_eV": 0.0, "magnetic_order": "ferrimagnetic"}, "notes_on_the_results": {"notes": ["It is a half-metal in HSE06: the spin of the negative moments has a gap of 2.54 eV, with the Fermi level about 0.9 eV above the gap's lower edge.", "In r²SCAN it is a half-metal too."]}, "run_times": {"this_property": ["HSE06 single point with band energies, 2 runs (15 atoms, 72 k-points, bands at 4 k-points, spin-polarised): 2.3 to 3.0 min each on 16 vCPUs (Intel Xeon).", "PBEsol+U single point, 5 runs (15 atoms, 18 k-points, spin-polarised): 12 to 63 s each on 4 vCPUs (Intel Xeon), summing to 2.1 min.", "PBEsol+U search for the lowest filling of the orbitals (15 atoms, 18 k-points, spin-polarised, light settings): 2.7 min on 4 vCPUs (Intel Xeon).", "PBEsol+U single point, 2 runs (15 atoms, 18 k-points, spin-polarised): 13 s each on 4 vCPUs (Intel Xeon).", "Together these used 1.8 vCPU-hours."]}}